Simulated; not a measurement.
{"formula": "Pd8Si2P", "space_group": "C2/m", "property": "plasma frequency and Fermi velocity", "method": {"name": "r²SCAN", "program": "The DFT code and BoltzTraP2 26.3.1", "known_error": "In our tests on 28 metals, its plasma frequencies missed the measured ones by 13% in the median and were mostly too high, most of all in the magnets Fe and FeSn, at 1.7 and 2.6 times the measured."}, "notes": ["BoltzTraP2 interpolated the bands from 384 irreducible k-points. The sums over the Fermi surface are at 300 K, without spin–orbit coupling. The plasma frequency is Drude's, unscreened. All electrons are taken to have one mean free path λ, which isn't calculated. Correlations that make electrons heavier are left out."], "structure": {"cell": {"a": 14.666, "b": 4.023, "c": 5.601, "beta": 107.19}, "sites": [["Pd", "4i", 0.0919, 0, 0.4412], ["Pd", "4i", 0.1646, 0, 0.969], ["Pd", "4i", 0.2914, 0, 0.6836], ["Pd", "4i", 0.4691, 0, 0.2127], ["Si", "4i", 0.3193, 0, 0.2967], ["P", "2a", 0, 0, 0]], "relaxed_in": "r²SCAN", "starting_structure": "a calculated one from the Alexandria database"}, "values": {"plasma_frequency_eV": 4.46, "rms_fermi_velocity_1e5_m_per_s": 6.15, "resistivity_times_mean_free_path_1e-16_ohm_m2": 16.1, "lowest_plasma_frequency_eV": 3.29, "highest_plasma_frequency_eV": 5.41, "resistivity_times_mean_free_path_along_best_axis_1e-16_ohm_m2": 12.0, "resistivity_times_mean_free_path_along_worst_axis_1e-16_ohm_m2": 24.9}, "ground_state": {"method": "r²SCAN", "program": "dft", "energy_above_hull_meV_per_atom": 16, "magnetic_order": "none"}, "notes_on_the_results": {"notes": ["The plasma frequency is 5.41 eV along b, 4.41 normal to the ab plane and 3.29 along a, with a root mean square of 4.46. On their own k-mesh, these sums have 0.29 states per eV and atom at the Fermi level.", "The resistivity times λ is 12.0 × 10⁻¹⁶ Ω m² along b, 15.9 at 4° from the normal to the ab plane and 24.9 at 4° from a, with a harmonic mean of 16.1."]}, "run_times": {"this_property": ["r²SCAN single point with band energies, 3 runs (11 atoms, 315 k-points): from 15 s (bands at 152 k-points) to 32 s (bands at 320 k-points) on 16 vCPUs (AMD EPYC), summing to 66 s.", "BoltzTraP2, band interpolation and Boltzmann transport, 2 runs (11 atoms, 5 bands): 6 s (152 irreducible k-points) and 7 s (384 irreducible k-points) on 4 vCPUs (AMD EPYC).", "Together these used 18 vCPU-minutes."]}}